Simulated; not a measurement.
{"formula": "YAu8Zn4", "space_group": "I4/mmm", "property": "relaxed structure and formation energy", "method": {"name": "r²SCAN", "program": "dft", "known_error": "On alloys and other crystals with few anions or none in our tests, it missed measured formation enthalpies by 0.05 eV per atom and volumes by 1.5% on average. Its competing phases and elements may have used any of our builds. Put on one zero, their energies agreed within 0.13 meV per atom in nine of ten, but about one magnetic run in fifty ended in another state."}, "notes": ["A learned potential took the relaxation's first steps, and DFT finished it. No distortion of lower symmetry was looked for, except any that an order of spins or orbitals brings, so the crystal may be unstable against one.", "The values with spin–orbit coupling rest on a further run, with no atom moved. All the others leave it out.", "The hull is built from a list of measured and predicted phases of these elements, in the same method. Most of those were relaxed by a learned potential and then loosely by DFT, which in a few left the potential's cell as it was.", "In our tests the cohesive energies of 22 transition metals missed by 0.4 eV per atom on average, and a compound carries its elements' errors in proportion.", "The states at the Fermi level are averaged over about 0.1 eV.", "A label such as Au1 counts that element's sites, in the structure's order.", "The formation energy is relative to hcp Y (ferromagnetic in r²SCAN, unlike the real metal; the moments lower that metal by about 40 meV per Y atom), fcc Au and hcp Zn.", "Our list of phases has no other structure of this formula, so none was compared."], "values": {"formation_energy_eV_per_atom": -0.38, "energy_above_hull_meV_per_atom": 1, "cohesive_energy_eV_per_atom": 3.26, "band_gap_eV": 0.0, "states_at_fermi_level_per_eV_per_atom": 0.32, "unenhanced_sommerfeld_coefficient_mJ_per_K2_per_mol_of_atoms": 0.74, "density_g_per_cm3": 14.17, "volume_Å3_per_atom": 17.37, "magnetic_order": "none", "formation_energy_with_spin_orbit_eV_per_atom": -0.388, "band_gap_with_spin_orbit_eV": 0.0, "states_at_fermi_level_with_spin_orbit_per_eV_per_atom": 0.32, "dimensions_of_bonding": 3, "is_polar": false, "nearest_neighbours_Å": {"Au–Zn": 2.67, "Y–Au": 3.04}, "neighbours": {"Y": "12 Au (4 at 3.04 and 8 at 3.34 Å) and 8 Zn at 3.51 Å", "Au1": "4 Zn at 2.76 Å, 9 Au at 2.88 to 3.46 Å and 1 Y at 3.04 Å", "Au2": "4 Zn at 2.67 Å, 6 Au (2 at 2.82, 2 at 2.88 and 2 at 3.02 Å) and 2 Y at 3.34 Å [distorted icosahedron]", "Zn": "8 Au (4 at 2.67 and 4 at 2.76 Å), 2 Zn at 2.68 Å and 2 Y at 3.51 Å [icosahedron]"}, "lowest_mixture_of_other_formulas": [{"formula": "AuZn", "space_group": "P2_13", "share_of_atoms": 0.385, "formation_energy_eV_per_atom": -0.232, "structure_is_by_analogy": true}, {"formula": "YAu3", "space_group": "Pmmn", "share_of_atoms": 0.308, "formation_energy_eV_per_atom": -0.759, "structure_is_from": "the Materials Project"}, {"formula": "Au5Zn3", "space_group": "Ibam", "share_of_atoms": 0.308, "formation_energy_eV_per_atom": -0.192, "structure_is_from": "the Materials Project"}], "energy_above_that_mixture_meV_per_atom": 1}, "structure": {"cell": {"a": 9.179, "c": 5.359}, "sites": [["Y", "2a", 0, 0, 0], ["Au", "8i", 0.3314, 0, 0], ["Au", "8j", 0.2827, 0.5, 0], ["Zn", "8f", 0.25, 0.25, 0.25]], "relaxed_in": "r²SCAN", "before_relaxation": {"source": "a calculated one from the Alexandria database", "space_group": "I4/mmm", "cell": {"a": 9.277, "c": 5.425}, "sites": [["Y", "2a", 0, 0, 0], ["Au", "8i", 0.3319, 0, 0], ["Au", "8j", 0.2829, 0.5, 0], ["Zn", "8f", 0.25, 0.25, 0.25]]}}, "notes_on_the_results": {"notes": ["The AuZn in the mixture lies 10 meV per atom below a measured form, which is in space group Pm-3m (COD 1510322).", "The relaxed crystal is itself among the listed phases, one from Alexandria.", "No lower state came from starting with parallel spins."]}, "run_times": {"relaxation_and_ground_state": ["The learned potential PET-MAD, first guess at the structure, which DFT may not use (13 atoms): 13 s on 4 vCPUs (AMD EPYC).", "r²SCAN single point, 5 runs (13 atoms): from 13 s (160 k-points, light settings) to 28 s (384 k-points) on 4 vCPUs (AMD EPYC), summing to 99 s.", "r²SCAN relaxation (13 atoms, 160 k-points, 4 steps): 9 s on 16 vCPUs (AMD EPYC).", "r²SCAN single point with band energies (13 atoms, 180 k-points, bands at 129 k-points): 16 s on 16 vCPUs (AMD EPYC).", "r²SCAN single point with density of states (13 atoms, 6×6×6 k-mesh, 12×12×12 k-mesh for the density of states): 17 s on 16 vCPUs (AMD EPYC).", "r²SCAN+SOC single point with density of states (13 atoms, 6×6×6 k-mesh, 12×12×12 k-mesh for the density of states): 61 s on 16 vCPUs (AMD EPYC).", "Together these used 35 vCPU-minutes."]}}